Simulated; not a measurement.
{"formula": "Zr2N2Se", "space_group": "Immm", "property": "spin–orbit splittings at the band edges", "method": {"name": "r²SCAN with spin–orbit coupling", "program": "dft", "known_error": "In our tests on 11 semiconductors with no atom heavier than tellurium, r²SCAN's split-off energies were typically 5% under the measured ones (in Carrier and Wei, arXiv:cond-mat/0403409), while its gaps are usually too narrow, and its spin splittings have had only one test against measurement (Sakano et al., arXiv:1205.3005)."}, "notes": ["The bands, and so the gap, were made self-consistent with spin–orbit coupling, with no atom moved.", "The crystal has an inversion, which with time reversal keeps every level twofold, so no band's spins are split.", "The remaining notes are on the crystal's structure and ground state.", "The gap in r²SCAN is typically 20 to 30% too narrow, by our tests."], "caution": "The crystal's structure or ground state is in some doubt; see the notes after the results.", "structure": {"cell": {"a": 3.626, "b": 4.123, "c": 12.031}, "sites": [["Zr", "4i", 0, 0, 0.1768], ["N", "4j", 0.5, 0, 0.2724], ["Se", "2b", 0, 0.5, 0.5]], "relaxed_in": "r²SCAN", "starting_structure": "a calculated one from the Alexandria database"}, "values": {"r²SCAN_gap_without_the_coupling_eV": 1.94, "r²SCAN_gap_with_the_coupling_eV": 1.92, "valence_top_at": "Γ", "conduction_bottom_at": "Γ", "valence_spin_splitting_meV": 0, "valence_spin_splitting_coefficient_α_eV_Å": 0, "conduction_spin_splitting_meV": 0, "conduction_spin_splitting_coefficient_α_eV_Å": 0}, "ground_state": {"method": "r²SCAN", "program": "dft", "energy_above_hull_meV_per_atom": 53, "magnetic_order": "none"}, "notes_on_the_results": {"notes": ["Without the coupling, neither edge is a threefold level that lies clear of the other bands, so no split-off energy is given.", "The remaining notes are on the crystal's structure and ground state.", "The crystal lies 53 meV per atom above another structure of this formula, one from the Materials Project in space group P6_3/mmc."]}, "run_times": {"this_property": ["r²SCAN+SOC single point with band energies (5 atoms, 144 k-points, with a search for the band edges over many further k-points): 5 s on 16 vCPUs (AMD EPYC)."]}}